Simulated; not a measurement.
{"formula": "C19H14N4OS", "space_group": "P-1", "property": "relaxed structure and formation energy", "method": {"name": "r²SCAN+rVV10", "program": "dft", "known_error": "On molecular and organic crystals with hydrogen in our tests, none with a Hubbard U, it put 14 formation energies 0.1 eV per atom below their measured enthalpies, and made volumes 5% too small, on average. Its competing phases and elements may have used any of our builds. Put on one zero, their energies agreed within 0.13 meV per atom in nine of ten, but about one magnetic run in fifty ended in another state."}, "notes": ["The hull is built from a list of measured and predicted phases of these elements, in the same method. Most of those were relaxed by a learned potential and then loosely by DFT, which in a few left the potential's cell as it was.", "The formation energy leaves out zero-point energy, which matters with so much hydrogen.", "The cohesive energy is relative to free atoms, and not to free molecules.", "An organic compound can lie far above the hull and still keep, since its bonds change only over high barriers.", "The groups are judged by their atoms' distances, and leave out bonds to metals.", "A label such as C1 counts that element's sites, in the structure's order.", "The formation energy is relative to graphite, H₂ molecules, O₂ molecules, N₂ molecules and orthorhombic S₈.", "Our list of phases has no other structure of this formula, so none was compared.", "In a crystal of molecules, the gap in r²SCAN+rVV10 was typically 35 to 45% narrower than by G₀W₀ in our tests."], "structure": {"cell": {"a": 9.097, "b": 9.235, "c": 10.338, "alpha": 114.98, "beta": 97.91, "gamma": 95.59}, "sites": [["C", "2i", 0.0017, 0.2679, 0.0319], ["C", "2i", 0.0188, 0.8496, 0.1129], ["C", "2i", 0.05, 0.1181, 0.4037], ["C", "2i", 0.0821, 0.2169, 0.5522], ["C", "2i", 0.119, 0.4161, 0.077], ["C", "2i", 0.1273, 0.9882, 0.168], ["C", "2i", 0.1623, 0.1062, 0.3212], ["C", "2i", 0.1607, 0.5107, 0.3529], ["C", "2i", 0.1762, 0.5362, 0.2307], ["C", "2i", 0.1807, 0.8785, 0.9247], ["C", "2i", 0.2257, 0.3061, 0.621], ["C", "2i", 0.2231, 0.6323, 0.4918], ["C", "2i", 0.2566, 0.6846, 0.2516], ["C", "2i", 0.3005, 0.7794, 0.5106], ["C", "2i", 0.3065, 0.1989, 0.3907], ["C", "2i", 0.3177, 0.8054, 0.3899], ["C", "2i", 0.3372, 0.2975, 0.5396], ["C", "2i", 0.3434, 0.0727, 0.9533], ["C", "2i", 0.4659, 0.637, 0.9209], ["H", "2i", 0.006, 0.7745, 0.3857], ["H", "2i", 0.0474, 0.1735, 0.8167], ["H", "2i", 0.0635, 0.9472, 0.6488], ["H", "2i", 0.0995, 0.3976, 0.3397], ["H", "2i", 0.2087, 0.6138, 0.5865], ["H", "2i", 0.2486, 0.3821, 0.7372], ["H", "2i", 0.2684, 0.7026, 0.1564], ["H", "2i", 0.3453, 0.8734, 0.6199], ["H", "2i", 0.3785, 0.9197, 0.404], ["H", "2i", 0.3937, 0.1928, 0.3283], ["H", "2i", 0.3798, 0.5623, 0.9406], ["H", "2i", 0.4167, 0.6718, 0.8382], ["H", "2i", 0.4491, 0.3681, 0.5919], ["H", "2i", 0.4413, 0.4273, 0.1118], ["O", "2i", 0.1668, 0.4357, 0.979], ["N", "2i", 0.0802, 0.7436, 0.8745], ["N", "2i", 0.2044, 1.0012, 0.0682], ["N", "2i", 0.2711, 0.9246, 0.8532], ["N", "2i", 0.3085, 0.1262, 0.0858], ["S", "2i", 0.4706, 0.1856, 0.9073]], "relaxed_in": "r²SCAN+rVV10", "before_relaxation": {"source": "a measured one from the Crystallography Open Database", "space_group": "P-1", "cell": {"a": 9.337, "b": 9.368, "c": 10.286, "alpha": 113.7, "beta": 97.24, "gamma": 97.26}, "sites": [["C", "2i", 0.003, 0.2646, 0.0297], ["C", "2i", 0.0156, 0.848, 0.1143], ["C", "2i", 0.0437, 0.1192, 0.4016], ["C", "2i", 0.0736, 0.2161, 0.5487], ["C", "2i", 0.1193, 0.4137, 0.0775], ["C", "2i", 0.1227, 0.9835, 0.169], ["C", "2i", 0.1569, 0.0991, 0.3231], ["C", "2i", 0.1575, 0.4973, 0.3511], ["C", "2i", 0.1753, 0.5284, 0.2318], ["C", "2i", 0.1799, 0.8833, 0.9294], ["C", "2i", 0.2158, 0.2931, 0.6197], ["C", "2i", 0.2191, 0.6123, 0.4899], ["C", "2i", 0.2535, 0.6757, 0.2537], ["C", "2i", 0.296, 0.7589, 0.511], ["C", "2i", 0.3004, 0.1803, 0.3945], ["C", "2i", 0.3141, 0.7905, 0.3938], ["C", "2i", 0.3289, 0.2753, 0.5414], ["C", "2i", 0.3436, 0.076, 0.9606], ["C", "2i", 0.4646, 0.6413, 0.9115], ["H", "2i", 0.0027, 0.7707, 0.4], ["H", "2i", 0.0453, 0.1693, 0.8264], ["H", "2i", 0.0523, 0.9327, 0.6452], ["H", "2i", 0.1045, 0.3999, 0.3377], ["H", "2i", 0.2087, 0.5906, 0.5692], ["H", "2i", 0.2359, 0.3564, 0.7189], ["H", "2i", 0.2653, 0.6976, 0.1747], ["H", "2i", 0.3353, 0.836, 0.6044], ["H", "2i", 0.3667, 0.8885, 0.408], ["H", "2i", 0.3764, 0.1702, 0.343], ["H", "2i", 0.3903, 0.5666, 0.92], ["H", "2i", 0.4244, 0.6752, 0.8405], ["H", "2i", 0.4246, 0.3279, 0.5887], ["H", "2i", 0.4538, 0.4083, 0.1179], ["O", "2i", 0.1663, 0.4371, 0.9805], ["N", "2i", 0.0791, 0.7498, 0.8773], ["N", "2i", 0.2018, 0.9994, 0.0713], ["N", "2i", 0.2709, 0.932, 0.8587], ["N", "2i", 0.3077, 0.1253, 0.0911], ["S", "2i", 0.4735, 0.1894, 0.9165]]}}, "values": {"formation_energy_eV_per_atom": -0.001, "energy_above_hull_meV_per_atom": 245, "cohesive_energy_eV_per_atom": 5.24, "band_gap_eV": 2.15, "gap_is_direct": true, "least_direct_gap_eV": 2.15, "density_g_per_cm3": 1.5, "volume_Å3_per_atom": 9.85, "magnetic_order": "none", "covalent_groups_of_non_metals_per_formula_unit": {"C19H14N4OS": 1}, "dimensions_of_bonding": 0, "is_polar": false, "nearest_neighbours_Å": {"C–H": 1.08, "C–O": 1.23, "C–N": 1.33, "N–N": 1.35, "C–C": 1.38, "C–S": 1.73}, "neighbours": {"C1 and C6": "1 N at 1.33 to 1.36 Å and 2 C at 1.39 to 1.51 Å", "C2, C3, C4, C8, C11, C12, C13, C14, C15, C16 and C17": "1 H at 1.08 Å and 2 C at 1.38 to 1.40 Å (C–C–C 120 to 121°)", "C5": "1 O at 1.23 Å and 2 C at 1.48 and 1.51 Å", "C7 and C9": "3 C at 1.40 to 1.48 Å", "C10": "3 N (2 at 1.33 and 1 at 1.40 Å)", "C18": "2 N at 1.34 and 1.35 Å (117° apart) and 1 S at 1.73 Å", "C19": "3 H at 1.09 Å and 1 S at 1.80 Å", "H1, H2, H3, H4, H5, H6, H7, H8, H9, H10, H11, H12, H13 and H14": "1 C at 1.08 to 1.09 Å", "O": "1 C at 1.23 Å", "N1 and N3": "2 C at 1.33 to 1.35 Å (103 to 116° apart)", "N2": "1 N at 1.35 Å and 2 C at 1.36 and 1.40 Å", "N4": "1 C at 1.34 Å and 1 N at 1.35 Å (C–N–N 102°)", "S": "2 C at 1.73 and 1.80 Å (101° apart)"}, "lowest_mixture_of_other_formulas": [{"formula": "C", "share_of_atoms": 0.474}, {"formula": "(NH4)2S", "space_group": "Fm-3m", "share_of_atoms": 0.282, "formation_energy_eV_per_atom": -0.377, "structure_is_from": "OQMD"}, {"formula": "NH4CH2O2N", "space_group": "Ibam", "share_of_atoms": 0.141, "formation_energy_eV_per_atom": -0.731, "structure_is_from": "the Materials Project"}, {"formula": "NH3", "space_group": "P2_13", "share_of_atoms": 0.103, "formation_energy_eV_per_atom": -0.365, "structure_is_from": "the Materials Project"}], "energy_above_that_mixture_meV_per_atom": 245}, "measured": ["Measured at 100 K: a = 9.337 Å, b = 9.368 Å, c = 10.286 Å, α = 113.70°, β = 97.24° and γ = 97.26° (Shah et al., RSC Adv., 2015; COD 7223420). The relaxed volume is 4.2% smaller. In the measured cell, the relaxed fractional coordinates put every atom but H within 0.23 Å of its measured place, and every H within 0.41 Å. A measured place of H is often rough, above all where it was found with X-rays, which hardly see H and put it too near the atom that it is bonded to."], "notes_on_the_results": {"notes": ["DFT reaches this structure both by itself and after a learned potential has taken the relaxation's first steps. No distortion of lower symmetry was looked for, except any that an order of spins or orbitals brings, so the crystal may be unstable against one.", "The strongest bonds, judged by their lengths, form separate C₁₉H₁₄ON₄S groups, and the shortest contact between those is H–H at 2.14 Å. Between atoms other than H it is C–O at 3.15 Å.", "No moments survive from a start with parallel spins.", "The band gap is direct, at the zone-boundary point k = (0.5, 0, 0). Here k is in the reciprocal axes of the conventional cell."]}, "run_times": {"relaxation_and_ground_state": ["The learned potential PET-MAD, first guess at the structure, which DFT may not use (78 atoms): 71 s on 4 vCPUs (AMD EPYC).", "r²SCAN+rVV10 single point, 2 runs (78 atoms, 18 k-points, spin-polarised): 19 s each on 16 vCPUs (AMD EPYC).", "r²SCAN+rVV10 relaxation, 4 runs (78 atoms): from 30 s (18 k-points, 2 steps) to 1.9 min (18 k-points, 16 steps) on 16 vCPUs (Intel Xeon), summing to 4.3 min.", "r²SCAN+rVV10 single point with band energies, 2 runs (78 atoms, 18 k-points): 17 s (bands at 7 k-points) and 58 s (bands at 69 k-points) on 16 vCPUs (Intel Xeon).", "Together these used 1.7 vCPU-hours."]}}